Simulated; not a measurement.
{"formula": "Ge", "crystal": "Ge", "space_group": "Fd-3m", "property": "how much a point defect lowers the lattice thermal conductivity", "of": {"defect": "Mo on Ge's site", "site": "8a (0.125, 0.125, 0.125)", "charge": 0, "unpaired_electrons": 2, "guest's_distance_from_that_site_in_r²SCAN_Å": 0.0, "masses_amu": {"Mo": 96.0, "Ge": 72.6}, "1e20_per_cm3_as_percent_of_the_atoms": 0.23}, "series": ["Defects on Ge's site in Ge, at a charge of 0, as scatterers of heat", "Mo on Ge's site in Ge, at each charge, as a scatterer of heat", "Mo on Ge's site in different crystals, at a charge of 0, as a scatterer of heat"], "method": {"programs": "VASP 6.6.1 for the forces, phono3py 4.13 for three-phonon scattering and the Boltzmann equation, FourPhonon 1.3 for four-phonon scattering, and our own scripts for the sum over the three lowest branches, isotope scattering (by Tamura's formula), relaxations, force constants and T-matrix", "steps": ["The defect's spin and starting structure were taken from a separate search of ours in VASP, among several structures. By that search's energies in r²SCAN, set against HSE06's band edges, this is its stable charge for Fermi levels from 0 to 0.68 eV above the valence-band top, in a gap of 0.76 eV.", "It was relaxed in r²SCAN in supercells of 64 and 216 sites, and from r²SCAN's structure in HSE06 and in PBEsol in 64, each at that method's own lattice constants, with its spin held. Since one k-point can distort a defect in the small supercell, r²SCAN relaxed it there with 4 symmetric ones, and the force that one alone then leaves was taken out of the other two methods' relaxations. Its distances and stretching constants are given for the large supercell in r²SCAN, and for the small one in the other two. ", "In each of those, force constants were calculated for the guest and its first neighbours, and for any far-moved or spin-bearing atoms and their neighbours, by moves of ±0.02 Å, with symmetry used for equivalent atoms. In r²SCAN's small supercell that was done for the nearest 17 atoms, out to about the second neighbours, and every method takes the outer ones' part from there. HSE06 and PBEsol take the change from the small supercell to the large one from r²SCAN. Further out, to about 11 Å, the change in the force constants comes from the defect's strain and the pure crystal's third-order constants.", "Each phonon's rate of scattering is the T-matrix's, which holds to all orders for one defect in an endless crystal (after Mingo and others, 2010). It's averaged over the defect's orientations, multiplied by the concentration, and added to the phonon's other rates. A rate that is given for a frequency is a weighted mean over the phonons within about 12% of it, each scaled to it as the fourth power (or within about 20% and as the square, for the pure crystal's). So near a sharp resonance it can be far from the rate at that very frequency. Mass and bonds interfere, so their separate parts don't add up to the whole. A resonance here is a frequency at which one scattering channel's phase shift rises through an odd multiple of π/2, where that channel scatters as strongly as it can. It may be sharp or very broad, and is counted only if the shift goes on by at least 0.1π before it falls back. The shifts are found with the crystal's spectrum smoothed over about 0.2% of its highest frequency, so a resonance that needs a sharper feature of that spectrum, such as a flat band's edge, isn't counted. In 200 tests on coarser grids of frequencies and wavevectors, 96% gave the same result within 3%. In the others the lowest resonance moved by up to 60%, or was found on only one grid.", "The pure crystal was relaxed in each method, at 0 K and with no thermal expansion. HSE06's was relaxed in r²SCAN with the hybrid's change in the forces and stress added, as found in a supercell of 64 atoms.", "Its harmonic force constants come from moving each atom by ±0.02 Å, in r²SCAN in a supercell of 216 atoms. HSE06's and PBEsol's are those, plus the method's own difference from r²SCAN in 64 atoms. Each supercell has one k-point, away from Γ, and a cutoff of 420 eV. The host's Ge has its d shell in the PAW core.", "Its third- and fourth-order constants were fitted to the forces in small, randomly shaken supercells, in r²SCAN and in PBEsol. HSE06 has no fit of its own. It takes r²SCAN's, with the third order multiplied by 1.01, the ratio of the two methods' cubic forces in one shaken supercell.", "The conductivity is the lattice's alone, with three-phonon, four-phonon and natural isotope scattering, and is a mean over directions unless one is named. Relaxation times were summed over a mesh of 29,791 wavevectors, except in the three lowest branches, which our own script summed over 6,000 distinct ones that crowd towards Γ. There the three- and four-phonon rates are interpolated, with the three-phonon ones near Γ calculated on meshes two and four times as fine. For longer waves than were calculated, both are taken to fall as the square of the frequency. What the full solution of the Boltzmann equation adds to the relaxation times' result was taken from a mesh of 9,261 wavevectors, and the tunnelling between branches was added."], "known_error": "This method missed our pass mark against measurements at 300 K. For 11 impurities that give few free carriers, r²SCAN's added thermal resistivity is typically off by a factor of 1.6, either way, where the mark was 1.5. The worst three are off by 2.5 to 3, and the conductivity itself typically by 22%. Of 21 pairs of their samples that differ clearly, 15 are in the right order. A twelfth impurity gave no result. The change in the force constants is cut off beyond the nearest atoms, in every method alike. Against r²SCAN's own forces for a frozen sound wave, on ten dopants, that put the bonds' part of the scattering off by about 10% in the middle of the acoustic band, and by a typical factor of 1.5 (2.7 at worst) at the lowest frequencies tested, either way. Against published calculations of 12 defects, r²SCAN's added resistivity is within 40% for nine. For three shallow dopants it's about two to four times smaller than theirs, which we haven't explained."}, "results": {"r²SCAN": {"mean_conductivity_at_300_K_W_per_m_K": {"pure": 57.9, "1e17 per cm³": 57.9, "1e18 per cm³": 57.4, "1e19 per cm³": 53.6, "1e20 per cm³": 38.9, "1e21 per cm³": 17.9}, "defects_per_cm3_that_lower_it_by": {"a tenth": 1.5e+19, "half": 2.9e+20}, "with_1e20_defects_per_cm3": {"fall_at_300_K_percent": 33, "added_thermal_resistivity_at_300_K_m_K_per_kW": 8.4, "conductivity_at_300_K_with_part_of_the_scattering_W_per_m_K": {"the change of mass alone": 55.7, "the change of the bonds alone": 39.8}, "other_conductivities_W_per_m_K": {"at 200 K": {"pure": 90.7, "with_defects": 55.1}, "at 400 K": {"pure": 42.4, "with_defects": 30.4}, "at 600 K": {"pure": 27.0, "with_defects": 21.0}, "with boundaries that limit free paths to 20 nm, at 300 K": {"pure": 8.64, "with_defects": 6.97}, "with boundaries that limit free paths to 100 nm, at 300 K": {"pure": 19.9, "with_defects": 13.6}, "with boundaries that limit free paths to 1000 nm, at 300 K": {"pure": 37.5, "with_defects": 23.5}}, "below_which_half_of_the_heat_is_carried_by_relaxation_times_at_300_K": {"frequency_THz": {"pure": 1.7}, "free_path_nm": {"pure": 270}}, "mean_scattering_rates_of_phonons_at_300_K_per_ns": {"0.5 THz": {"by_the_defects": 0.039, "by_their_mass_alone": 0.0011, "by_their_bonds_alone": 0.038, "in_the_pure_crystal": 0.72}, "1 THz": {"by_the_defects": 0.73, "by_their_mass_alone": 0.022, "by_their_bonds_alone": 0.7, "in_the_pure_crystal": 3.2}, "1.5 THz": {"by_the_defects": 5.9, "by_their_mass_alone": 0.17, "by_their_bonds_alone": 5.4, "in_the_pure_crystal": 8.7}, "2 THz": {"by_the_defects": 83, "by_their_mass_alone": 1.6, "by_their_bonds_alone": 62, "in_the_pure_crystal": 21}, "3 THz": {"by_the_defects": 60, "by_their_mass_alone": 2.7, "by_their_bonds_alone": 57, "in_the_pure_crystal": 58}, "4 THz": {"by_the_defects": 9.6, "by_their_mass_alone": 1.0, "by_their_bonds_alone": 8.7, "in_the_pure_crystal": 55}}}, "lowest_resonance": "none up to 5 THz, below which over 90% of the pure crystal's heat is carried", "the_guest's_neighbours": [{"to": "4 Ge", "distance_Å": 2.49, "stretching_constant_eV_per_Å2": 8.8}], "Ge's_neighbours_in_the_pure_crystal": [{"to": "4 Ge", "distance_Å": 2.46, "stretching_constant_eV_per_Å2": 6.8}], "principal_stiffnesses_against_moving_that_atom_alone_eV_per_Å2": {"Mo": [13.7, 13.7, 13.7], "Ge in the pure crystal": [11.7, 11.7, 11.7]}}, "HSE06": {"mean_conductivity_at_300_K_W_per_m_K": {"pure": 63.6, "1e17 per cm³": 63.5, "1e18 per cm³": 62.9, "1e19 per cm³": 58.1, "1e20 per cm³": 41.3, "1e21 per cm³": 18.5}, "defects_per_cm3_that_lower_it_by": {"a tenth": 1.2e+19, "half": 2.5e+20}, "with_1e20_defects_per_cm3": {"fall_at_300_K_percent": 35, "added_thermal_resistivity_at_300_K_m_K_per_kW": 8.5, "conductivity_at_300_K_with_part_of_the_scattering_W_per_m_K": {"the change of mass alone": 61.1, "the change of the bonds alone": 42.3}, "other_conductivities_W_per_m_K": {"at 200 K": {"pure": 99.6, "with_defects": 58.2}, "at 400 K": {"pure": 46.5, "with_defects": 32.3}, "at 600 K": {"pure": 29.7, "with_defects": 22.5}, "with boundaries that limit free paths to 20 nm, at 300 K": {"pure": 8.86, "with_defects": 7.06}, "with boundaries that limit free paths to 100 nm, at 300 K": {"pure": 20.7, "with_defects": 13.8}, "with boundaries that limit free paths to 1000 nm, at 300 K": {"pure": 39.8, "with_defects": 23.9}}, "below_which_half_of_the_heat_is_carried_by_relaxation_times_at_300_K": {"frequency_THz": {"pure": 1.7}, "free_path_nm": {"pure": 320}}, "mean_scattering_rates_of_phonons_at_300_K_per_ns": {"0.5 THz": {"by_the_defects": 0.042, "by_their_mass_alone": 0.0011, "by_their_bonds_alone": 0.041, "in_the_pure_crystal": 0.64}, "1 THz": {"by_the_defects": 0.8, "by_their_mass_alone": 0.021, "by_their_bonds_alone": 0.76, "in_the_pure_crystal": 2.8}, "1.5 THz": {"by_the_defects": 6.5, "by_their_mass_alone": 0.16, "by_their_bonds_alone": 5.9, "in_the_pure_crystal": 8.0}, "2 THz": {"by_the_defects": 110, "by_their_mass_alone": 1.5, "by_their_bonds_alone": 80, "in_the_pure_crystal": 18}, "3 THz": {"by_the_defects": 63, "by_their_mass_alone": 2.8, "by_their_bonds_alone": 61, "in_the_pure_crystal": 58}, "4 THz": {"by_the_defects": 14, "by_their_mass_alone": 1.3, "by_their_bonds_alone": 13, "in_the_pure_crystal": 53}}}, "lowest_resonance": {"frequency_THz": 2.2}, "the_guest's_neighbours": [{"to": "4 Ge", "distance_Å": 2.5, "stretching_constant_eV_per_Å2": 8.8}], "Ge's_neighbours_in_the_pure_crystal": [{"to": "4 Ge", "distance_Å": 2.46, "stretching_constant_eV_per_Å2": 7.2}], "principal_stiffnesses_against_moving_that_atom_alone_eV_per_Å2": {"Mo": [13.2, 13.2, 13.2], "Ge in the pure crystal": [12.1, 12.1, 12.1]}}, "PBEsol": {"mean_conductivity_at_300_K_W_per_m_K": {"pure": 48.4, "1e17 per cm³": 48.4, "1e18 per cm³": 47.8, "1e19 per cm³": 43.8, "1e20 per cm³": 30.5, "1e21 per cm³": 13.5}, "defects_per_cm3_that_lower_it_by": {"a tenth": 1.1e+19, "half": 2.2e+20}, "with_1e20_defects_per_cm3": {"fall_at_300_K_percent": 37, "added_thermal_resistivity_at_300_K_m_K_per_kW": 12, "conductivity_at_300_K_with_part_of_the_scattering_W_per_m_K": {"the change of mass alone": 46.8, "the change of the bonds alone": 30.9}, "other_conductivities_W_per_m_K": {"at 200 K": {"pure": 77.1, "with_defects": 43.0}, "at 400 K": {"pure": 35.0, "with_defects": 23.8}, "at 600 K": {"pure": 21.8, "with_defects": 16.3}, "with boundaries that limit free paths to 20 nm, at 300 K": {"pure": 7.3, "with_defects": 5.7}, "with boundaries that limit free paths to 100 nm, at 300 K": {"pure": 16.0, "with_defects": 10.4}, "with boundaries that limit free paths to 1000 nm, at 300 K": {"pure": 30.3, "with_defects": 17.7}}, "below_which_half_of_the_heat_is_carried_by_relaxation_times_at_300_K": {"frequency_THz": {"pure": 1.4}, "free_path_nm": {"pure": 370}}, "mean_scattering_rates_of_phonons_at_300_K_per_ns": {"0.5 THz": {"by_the_defects": 0.087, "by_their_mass_alone": 0.0015, "by_their_bonds_alone": 0.085, "in_the_pure_crystal": 0.77}, "1 THz": {"by_the_defects": 1.8, "by_their_mass_alone": 0.03, "by_their_bonds_alone": 1.8, "in_the_pure_crystal": 3.5}, "1.5 THz": {"by_the_defects": 31, "by_their_mass_alone": 0.33, "by_their_bonds_alone": 25, "in_the_pure_crystal": 12}, "2 THz": {"by_the_defects": 100, "by_their_mass_alone": 2.7, "by_their_bonds_alone": 100, "in_the_pure_crystal": 34}, "3 THz": {"by_the_defects": 65, "by_their_mass_alone": 2.6, "by_their_bonds_alone": 65, "in_the_pure_crystal": 80}, "4 THz": {"by_the_defects": 6.2, "by_their_mass_alone": 0.82, "by_their_bonds_alone": 4.7, "in_the_pure_crystal": 99}}}, "lowest_resonance": {"frequency_THz": 1.8}, "the_guest's_neighbours": [{"to": "4 Ge", "distance_Å": 2.47, "stretching_constant_eV_per_Å2": 9.0}], "Ge's_neighbours_in_the_pure_crystal": [{"to": "4 Ge", "distance_Å": 2.47, "stretching_constant_eV_per_Å2": 6.6}], "principal_stiffnesses_against_moving_that_atom_alone_eV_per_Å2": {"Mo": [13.6, 13.6, 13.6], "Ge in the pure crystal": [10.9, 10.9, 10.9]}}}, "agreement": "At 300 K, 1e20 of these defects per cm³ lower the mean conductivity by 33% in r²SCAN, 35% in HSE06 and 37% in PBEsol. So the methods roughly agree on the added resistivity, whose largest value is 1.44 times the smallest. Beside that of the Ge that it replaces, the guest's mean stiffness is 17% higher in r²SCAN, 9% higher in HSE06 and 24% higher in PBEsol. In every method the change of the bonds alone scatters more than that of mass. The lowest resonance is at 2.2 THz in HSE06 and 1.8 THz in PBEsol, but r²SCAN has none in the range that was searched.", "structure": {"host": {"cell_in_Å": {"r²SCAN": {"a": 5.68}, "HSE06": {"a": 5.675}, "PBEsol": {"a": 5.701}}, "sites_in_r²SCAN": [["Ge", "8a", 0.125, 0.125, 0.125]], "origin_choice": 2, "starting_structure": "a measured one from the Crystallography Open Database"}, "the_guest's_place_in_r²SCAN_as_fractions_of_the_cell": [0.125, 0.125, 0.125], "nearby_atoms_in_r²SCAN_in_Å_from_the_guest_with_x_along_a_and_y_in_the_plane_of_a_and_b": [["Mo", 0.0, 0.0, 0.0], ["Ge", 1.44, -1.44, 1.44], ["Ge", 1.44, 1.44, -1.44], ["Ge", -1.44, 1.44, 1.44], ["Ge", -1.44, -1.44, -1.44], ["Ge", 0.0, 2.85, 2.85], ["Ge", 0.0, -2.85, -2.85], ["Ge", -2.85, -2.85, 0.0], ["Ge", -2.85, 0.0, 2.85], ["Ge", 2.85, 2.85, 0.0], ["Ge", 2.85, 0.0, -2.85], ["Ge", 0.0, 2.85, -2.85], ["Ge", -2.85, 0.0, -2.85], ["Ge", -2.85, 2.85, 0.0], ["Ge", 0.0, -2.85, 2.85], ["Ge", 2.85, -2.85, 0.0], ["Ge", 2.85, 0.0, 2.85]]}, "notes": {"on all the methods": ["These values are for this defect alone, spread at random, with no clusters or precipitates. The higher concentrations may be far more than the crystal can dissolve.", "Scattering by the defect's spin, or by its hopping between equivalent distortions, is left out.", "Spin–orbit coupling is left out.", "In r²SCAN, the added resistivity at 1e20 per cm³ changes by 1.9% without the finest mesh of wavevectors, by relaxation times, and by 0.98% if the second neighbours' own force constants come from the strain alone.", "In the small supercell, one k-point leaves a force of up to 0.12 eV/Å in r²SCAN on the structure that was relaxed with several. So the defect feels its periodic images strongly there, and the other methods' differences from r²SCAN are less sure.", "The pure crystal's band gap closes, or nearly so, at Γ in PBEsol. The supercells' k-points avoid Γ, and have a gap.", "The pure crystal's own force constants and scattering rates were calculated once beforehand, in 178 core-hours, which the runs below leave out."], "on r²SCAN": ["Left free, it lost some of the symmetry of r²SCAN's structure in the small supercell, but gained only 2 meV by that. The single k-point lacks that symmetry too and is the likely cause, so it was relaxed again with the symmetry held, and that is the structure used."]}, "run_times": ["r²SCAN relaxation in VASP, 3 runs (64 to 216 atoms): 631 to 1,149 s each on 32 vCPUs (AMD EPYC, Intel Xeon).", "r²SCAN relaxation in VASP (64 atoms): 96 s on 16 vCPUs (AMD EPYC).", "r²SCAN force constants in VASP (64 atoms): 902 s on 16 vCPUs (Intel Xeon).", "the change in the force constants, and the supercell's stability, 4 runs: 1 to 3 s each on 4 vCPUs (AMD EPYC, Intel Xeon).", "r²SCAN force constants in VASP, 2 runs (216 atoms): 1,864 to 2,149 s each on 32 vCPUs (AMD EPYC, Intel Xeon).", "the change in the force constants, matched between the supercells, 3 runs: 1 to 2 s each on 4 vCPUs (AMD EPYC).", "the T-matrix, and the Boltzmann equation in phono3py, 3 runs: 276 to 424 s each on 16 vCPUs (AMD EPYC, Intel Xeon).", "the scattering's phase shifts, for any resonances, 3 runs: 70 to 81 s each on 16 vCPUs (Intel Xeon).", "HSE06 relaxation in VASP (64 atoms): 863 s on 16 vCPUs (AMD EPYC).", "HSE06 single point, with the orbitals' phases, in VASP (64 atoms): 494 s on 16 vCPUs (Intel Xeon).", "HSE06 force constants in VASP, 2 runs (64 atoms): 1,527 to 1,601 s each on 16 vCPUs (AMD EPYC, Intel Xeon).", "PBEsol relaxation in VASP (64 atoms): 164 s on 16 vCPUs (AMD EPYC).", "PBEsol force constants in VASP (64 atoms): 644 s on 16 vCPUs (AMD EPYC)."]}